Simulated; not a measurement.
{"formula": "Sc3Rh2Sn", "space_group": "P4/mmm", "property": "plasma frequency and Fermi velocity", "method": {"name": "r²SCAN", "program": "The DFT code and BoltzTraP2 26.3.1", "known_error": "In our tests on 28 metals, its plasma frequencies missed the measured ones by 13% in the median and were mostly too high, most of all in the magnets Fe and FeSn, at 1.7 and 2.6 times the measured."}, "notes": ["BoltzTraP2 interpolated the bands from 180 irreducible k-points. The sums over the Fermi surface are at 300 K, without spin–orbit coupling. The plasma frequency is Drude's, unscreened. All electrons are taken to have one mean free path λ, which isn't calculated. Correlations that make electrons heavier are left out."], "values": {"plasma_frequency_eV": 3.51, "rms_fermi_velocity_1e5_m_per_s": 4.85, "resistivity_times_mean_free_path_1e-16_ohm_m2": 21.2, "lowest_plasma_frequency_eV": 3.31, "highest_plasma_frequency_eV": 3.87, "resistivity_times_mean_free_path_along_best_axis_1e-16_ohm_m2": 18.6, "resistivity_times_mean_free_path_along_worst_axis_1e-16_ohm_m2": 22.8}, "structure": {"cell": {"a": 3.167, "c": 11.172}, "sites": [["Sc", "1a", 0, 0, 0], ["Sc", "2g", 0, 0, 0.2955], ["Rh", "2h", 0.5, 0.5, 0.1503], ["Sn", "1d", 0.5, 0.5, 0.5]], "relaxed_in": "r²SCAN", "starting_structure": "a calculated one from the Alexandria database"}, "ground_state": {"method": "r²SCAN", "program": "dft", "energy_above_hull_meV_per_atom": 63, "magnetic_order": "none"}, "notes_on_the_results": {"notes": ["The plasma frequency is 3.31 eV in the ab plane and 3.87 along c, with a root mean square of 3.51. On their own k-mesh, these sums have 0.37 states per eV and atom at the Fermi level.", "The resistivity times λ is 22.8 × 10⁻¹⁶ Ω m² in the ab plane and 18.6 along c, with a harmonic mean of 21.2."]}, "run_times": {"this_property": ["r²SCAN single point with band energies, 2 runs (6 atoms, 392 k-points): 10 s (bands at 84 k-points) and 14 s (bands at 180 k-points) on 4 vCPUs (AMD EPYC).", "r²SCAN single point with band energies (6 atoms, 392 k-points, bands at 320 k-points): 11 s on 16 vCPUs (AMD EPYC).", "BoltzTraP2, band interpolation and Boltzmann transport, 2 runs (6 atoms, 5 bands): 7 s (84 irreducible k-points) and 10 s (180 irreducible k-points) on 4 vCPUs (AMD EPYC).", "Together these used 5.7 vCPU-minutes."]}}